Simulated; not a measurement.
{"formula": "MoPd2Ge3", "space_group": "Pmc2_1", "property": "orbital make-up of the electronic states", "method": {"name": "r²SCAN, with Löwdin's projections of the states", "program": "our DFT code", "known_error": "In our tests on 61 crystals, our DFT code and VASP agreed within 0.05 eV on a centre and 1 point on a share nine times in ten, but another choice of orbitals often changes a share by 10 to 60% of itself, and typically moves a centre by 0.1 eV, or by 0.3 for an early metal's d and 0.7 for a metal's p."}, "notes": ["Our DFT code projects the states on free atoms' orbitals, made orthogonal by Löwdin's method, and our own script averages over energy, so counts and shares are approximate.", "A shell's centre is the mean energy of the middle 80% of its filled states, over all its element's atoms, and its marks are the means around their 10% and 90% points. Its count includes its share of the bonds, so a formally empty shell has one too.", "Energies are from the Fermi level, and states are counted down to −12 eV, or −17 for Mo 4d, Ge 4s and Ge 4p. A shell may have gaps between its marks, so its centre is a mean and needn't be a level. Weight in a distant band can pull a mark far out, and the centre too.", "Densities of states are of both spins, and are converged to about 5%, except beside narrow peaks and in dips. Those at the Fermi level are averaged over about 0.1 eV, so beside a steep edge they take in its tail.", "The rest of the states lies in shells that aren't named, such as most elements' outer s, or in no orbital, as between the atoms. Most metals' empty p shells aren't projected on, so their neighbours' counts and shares take in part of that weight."], "structure": {"cell": {"a": 3.546, "b": 9.432, "c": 5.666}, "sites": [["Mo", "2a", 0, 0.1059, 0], ["Pd", "2a", 0, 0.21, 0.4971], ["Pd", "2b", 0.5, 0.462, 0.5119], ["Ge", "2a", 0, 0.3772, 0.8322], ["Ge", "2b", 0.5, 0.0591, 0.682], ["Ge", "2b", 0.5, 0.279, 0.1877]], "relaxed_in": "r²SCAN", "starting_structure": "a calculated one from the Alexandria database"}, "values": {"filled_shells": {"Mo 4d": {"electrons_per_atom": 5.5, "centre_eV": -2.64, "lower_mark_eV": -6.5, "upper_mark_eV": -0.8}, "Pd 4d": {"electrons_per_atom": 9.2, "centre_eV": -3.86, "lower_mark_eV": -5.8, "upper_mark_eV": -2.1}, "Ge 4s": {"electrons_per_atom": 1.4, "centre_eV": -9.11, "lower_mark_eV": -11.2, "upper_mark_eV": -3.5}, "Ge 4p": {"electrons_per_atom": 2.6, "centre_eV": -3.81, "lower_mark_eV": -7.4, "upper_mark_eV": -1.1}}, "states_at_the_fermi_level_per_eV_per_atom": 0.29, "mean_states_per_eV_per_atom_in_ranges_from_the_fermi_level": {"−1.5 to 0 eV": 0.42, "−0.3 to 0 eV": 0.25, "0 to 0.3 eV": 0.32, "0 to 1.5 eV": 0.39}, "shares_at_the_fermi_level_percent": {"Mo 4d": 37, "Ge 4p": 31, "Pd 4d": 21, "Ge 4s": 7, "the rest": 4}, "states_at_the_fermi_level_per_eV_per_atom_of_its_element": {"Mo 4d": 0.66, "Pd 4d": 0.18, "Ge 4s": 0.041, "Ge 4p": 0.18}}, "ground_state": {"method": "r²SCAN", "program": "our DFT code", "energy_above_hull_meV_per_atom": 10, "magnetic_order": "none"}, "notes_on_the_results": {"notes": ["Within 1.5 eV of the Fermi level the density of states, per eV and atom and averaged over about 0.1 eV, is highest (0.66) at −1.10 eV. Within 1.5 eV of the Fermi level it is lowest (0.24) at −0.20 eV."]}, "run_times": {"this_property": ["Our DFT code, r²SCAN single point with density of states (12 atoms, 280 k-points, 1,596-point k-mesh for the density of states): 76 s on 16 vCPUs (AMD EPYC)."]}}